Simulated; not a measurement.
{"formula": "La5CoRh", "space_group": "P2_1/m", "property": "magnetic ground state among collinear orders", "method": {"name": "r²SCAN", "program": "dft", "known_error": "On metals with no moment on V to Ni or in an f shell in our tests, it told rightly whether a magnet has a net moment or is an antiferromagnet in 4 of 7, gave moments to 7 of 18 that have no magnetic order, and made weak magnets' moments several times too large. Its competing phases and elements may have used any of our builds. Put on one zero, their energies agreed within 0.13 meV per atom in nine of ten, but about one magnetic run in fifty ended in another state."}, "notes": ["The moments are spins alone, and a site's is that within a sphere whose radius is about 0.4 of its atom's shortest bond.", "A label such as La2 counts that element's sites, in the structure's order.", "r²SCAN puts the magnetic metals Cr, Fe and Co too low in energy beside many of their compounds, so one that has been made can seem unstable, most of all where that element is among its competing phases."], "caution": "Some of these results are doubtful; see the notes after them.", "structure": {"cell": {"a": 7.493, "b": 3.965, "c": 14.995, "beta": 93.25}, "sites": [["La", "2e", 0.0784, 0.25, 0.211], ["La", "2e", 0.1214, 0.25, 0.6039], ["La", "2e", 0.4199, 0.25, 0.7984], ["La", "2e", 0.6353, 0.25, 0.5901], ["La", "2e", 0.7858, 0.25, 0.0131], ["Co", "2e", 0.0784, 0.25, 0.8745], ["Rh", "2e", 0.619, 0.25, 0.3736]], "relaxed_in": "r²SCAN", "starting_structure": "a calculated one from the Alexandria database"}, "values": {"magnetic_order": "ferromagnetic", "kind_of_order_is_decided_in_this_method": false, "net_moment_μB_per_formula_unit": 0.32, "magnetisation_T": 0.017, "site_moments_μB": {"La2": 0.03}, "spin_polarisation_at_fermi_level_percent": -1}, "ground_state": {"method": "r²SCAN", "program": "dft", "energy_above_hull_meV_per_atom": 62}, "notes_on_the_results": {"notes": ["The polarisation is averaged over about 0.1 eV, and is negative since it favours the minority spin.", "The magnetic order is undecided, since a rougher run with opposed spins, which are slight within the atomic spheres, ended near or below parallel spins and wasn't followed up. The values are for the lowest of the other states. DFT often gives a metal weak moments that the real one lacks, so this one's may not be real.", "No state is clearly lower than this one, of those found from 11 collinear starts. One rougher run, whose opposed spins are slight within the atomic spheres, ended 0.9 meV per magnetic atom above parallel spins, and isn't counted among the other states. The atoms that count as magnetic here are 3/5 of the La and all of the Co."]}}